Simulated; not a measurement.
{"formula": "YSc3", "space_group": "P6_3/mmc", "property": "magnetic moments under pressure", "method": {"name": "r²SCAN, from cells of slightly less and more volume with the shape and atoms relaxed, at 0 K", "program": "dft", "known_error": "In our tests of r²SCAN on three strongly magnetic metals, the net moment's fall with pressure was within 12% of the measured one in two of them, but three times too small in YFe₂, and in 29 crystals whose d ln m/d ln V was 1 or more, another meta-GGA found no magnetic order in half, and typically differed by a factor of two in the rest."}, "notes": ["The remaining notes are on the crystal's structure and ground state.", "r²SCAN can give a metal moments that are too large, or that the real one lacks, and can choose the wrong order."], "structure": {"cell": {"a": 6.766, "c": 5.459}, "sites": [["Y", "2c", "1/3", "2/3", 0.25], ["Sc", "6h", 0.8378, 0.6756, 0.25]], "relaxed_in": "r²SCAN", "starting_structure": "a calculated one from the Alexandria database"}, "values": {"log_moment_slope_with_log_volume": 0.15, "hydrostatic_bulk_modulus_GPa": 51.7}, "ground_state": {"method": "r²SCAN", "program": "dft", "energy_above_hull_meV_per_atom": 23, "magnetic_order": "ferromagnetic"}, "notes_on_the_results": {"notes": ["With 2% less and more volume (steps of 0.02 in ln V), and the shape and atoms relaxed, in the same magnetic order, the pressure changes by +1.06 and −1.00 GPa, which is a bulk modulus of 51.7 GPa. Each 1% of volume changes a by 0.33% and c by 0.35%.", "The integral of the spin density's size, which is 0.70 μB per atom, changes by −0.37% when squeezed and by +0.23% when stretched, so d ln m/d ln V is 0.15. The net moment changes by −0.010 and +0.006 μB per formula unit."]}, "run_times": {"this_property": ["r²SCAN relaxation in a fixed cell, 7 runs (8 atoms, 576 k-points, spin-polarised): from 10 s to 22 s (both of those: 3 steps) on 16 vCPUs, summing to 2.0 min."]}}